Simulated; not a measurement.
{"title": "The residual resistivity of Al3Sc (L12) with P on sites of Al, 2.9 for each 100 of all its sites, which is 4% of its Al sites", "composition, at.%": {"Sc": 25.0, "Al": 72.1, "P": 2.9}, "the perfect crystal": "Al3Sc (L12), Pm-3m (221)", "series": ["The residual resistivity of Al3Sc (L12) with P on sites of Al", "The residual resistivity of Al3Sc (L12) with defects, about 3 for each 100 of all the crystal's sites", "The residual resistivity of aluminides with P on sites of Al, about 3 for each 100 of all the crystal's sites"], "method": "The Kubo–Greenwood formula, summed by our own script on the levels and velocities of plane-wave PAW DFT in VASP 6.6.1, in r²SCAN, PBEsol and LDA, all on structures that PBEsol relaxed at 400 eV on 2×2×2 k-points. Each method has one self-consistent run on each cell, on 8 other inequivalent k-points, at 400 eV, with a Gaussian smearing of 0.1 eV and the PBE PAW datasets Al, P and Sc_sv. The runs have no spin, and no moments were tried. A periodic cell conducts perfectly by itself, so each one's conductivity, as a mean over directions, was summed with an added scattering rate η of 0.1 to 0.5 eV (a Lorentzian's half width), and fitted to 1/(ρ + aη) + cη. The result is the cells' mean ρ, and the extrapolation is our own. The atoms are at rest, so it leaves out phonons, as well as grain boundaries, surfaces, spin–orbit coupling and localisation beyond the cell.", "structures found by": "Three supercells of different shapes each had 52 Sc and 156 Al sites. In each, 6 random Al atoms were replaced by P. Each cell was shaken and relaxed on the learned potential PET-MAD, and PBEsol then relaxed its atoms and its cell. The disorder is frozen in, and wasn't annealed. We didn't calculate whether the crystal would hold so much, or would hold it in this form, so a real film may instead have other defects, clusters or a second phase.", "our tests": "We compared about 680 of our results with about 3 defects for each 100 sites, in PBEsol, with the dilute limit by another method and program, which they needn't match exactly. In hosts with ample carriers, about 530 defects with no spin gave a median of 0.99 times that limit, with four fifths between 0.78 and 1.22 times, and all between 0.3 and 2.5. Another 70 weak scatterers, whose limit is under 5 µΩ·cm, gave 0.8 to 2.3 times, and 34 that were run with spin 0.2 to 1.9. In semimetals and other hosts with few carriers, 46 gave 0.1 to 3.3 times. That leaves out the cases that we call unresolved and ten whose guests lay in another place, and no larger amount was compared. The functionals share these errors, so their spread is no bound on them.", "lab check": "This method narrowly passed its lab check on crystals. r²SCAN (or PBEsol, for three with moments) was off by a factor of 1.32 on average, where our limit for passing is 1.35, against the measured residual resistivities of 21 crystals with 2 to 26% of vacancies or solutes. It gave 0.6 to 1.3 times the measured value, but 3.5 times for one nitride whose perfect crystal is unstable. It put in the right order all ten pairs that differ only in amount, and whose measured values differ by over 20%. None had interstitials or exchanged atoms, and none was of NiAl, TiN, Ru, Mo, Rh or Ir.", "doubts": ["Some of these results are doubtful; see the notes after them."], "results": {"r²SCAN": {"the residual resistivity, in µΩ·cm": 19.7, "the same from each cell alone, µΩ·cm": [25.9, 16.0, 17.3], "the same from η of 0.2 to 0.6 eV, µΩ·cm": 23.1, "the same for the perfect crystal, which should give zero, µΩ·cm": 0.2, "states at the Fermi level, per eV and atom": 0.32, "the perfect crystal's states there": 0.29}, "PBEsol": {"the residual resistivity, in µΩ·cm": 19.6, "the same from each cell alone, µΩ·cm": [24.9, 17.0, 17.0], "the same from η of 0.2 to 0.6 eV, µΩ·cm": 23.1, "the same for the perfect crystal, which should give zero, µΩ·cm": 0.3, "states at the Fermi level, per eV and atom": 0.35, "the perfect crystal's states there": 0.31}, "LDA": {"the residual resistivity, in µΩ·cm": 19.7, "the same from each cell alone, µΩ·cm": [25.0, 17.3, 16.8], "the same from η of 0.2 to 0.6 eV, µΩ·cm": 23.2, "the same for the perfect crystal, which should give zero, µΩ·cm": 0.3, "states at the Fermi level, per eV and atom": 0.35, "the perfect crystal's states there": 0.31}}, "the methods' range, as % of their mean": 1, "the resistivity over the number of defects for each 100 of all the sites, µΩ·cm": {"r²SCAN": 6.8, "PBEsol": 6.8, "LDA": 6.8}, "each element's rough share of the states at the Fermi level within the atoms' spheres, in r²SCAN, %": {"Sc": 66, "Al": 31, "P": 3}, "the relaxed cells, in PBEsol": {"density, g/cm³": 3.12, "the perfect crystal's density, g/cm³": 3.09, "swelling over the perfect crystal with as many sites, % by volume (unsure by 0.5 points or more)": -0.7, "the largest principal strain of any cell against the perfect crystal, at equal volumes, % (unsure by up to 2 points)": 0.8, "rms move of the atoms from their sites, Å": 0.06, "shortest and typical distance from an atom of the first element to the nearest of the second, Å": {"P–P": [3.26, 5.15], "P–Sc": [2.71, 2.73], "P–Al": [2.69, 2.82], "Sc–Sc": [3.63, 4.04], "Sc–Al": [2.78, 2.84], "Al–Al": [2.77, 2.85]}}, "the first cell": {"vectors, Å": [[0.002, 8.101, -12.29], [0.002, 12.156, 8.197], [16.207, 0.004, 0.0]], "atoms, Å": [["Al", 0.0, 10.13, -10.25], ["Al", 2.03, 8.08, -10.24], ["Al", 2.02, 2.03, 0.0], ["Al", 16.2, 6.12, -2.05], ["Al", 2.02, 4.07, -2.05], ["Al", 2.02, 6.08, -4.1], ["Al", 16.19, 6.13, 2.02], ["Al", 2.02, 4.08, 2.03], ["Al", 2.0, 6.13, -0.01], ["Al", 0.01, 10.16, -6.16], ["Al", 2.02, 8.11, -6.17], ["Al", 2.02, 10.13, -8.21], ["Al", 16.19, 10.18, -2.2], ["Al", 2.01, 8.14, -2.1], ["Al", 2.02, 10.18, -4.14], ["Al", 16.18, 10.15, 2.12], ["Al", 1.99, 8.13, 2.09], ["Al", 0.0, 10.09, 6.27], ["Al", 2.01, 16.19, -6.19], ["Al", 2.0, 10.13, 4.11], ["Al", 16.2, 14.21, -6.23], ["Al", 2.02, 12.17, -6.22], ["Al", 2.0, 6.11, 4.08], ["Al", 2.04, 12.17, -2.03], ["Al", 16.2, 14.14, 2.06], ["Al", 1.99, 12.14, 2.12], ["Al", 2.04, 14.13, 0.06], ["Al", 16.21, 2.02, -2.04], ["Al", 2.01, 12.14, 6.17], ["Al", 2.01, 14.16, 4.12], ["Al", 0.01, 18.18, -2.03], ["Al", 2.08, 16.18, -1.98], ["Al", 2.03, 18.19, -4.06], ["Al", 0.0, 6.05, -6.16], ["Al", 2.02, 16.17, 2.06], ["Al", 2.02, 6.05, -8.19], ["Al", 4.05, 10.13, -10.25], ["Al", 6.07, 8.1, -10.24], ["Al", 6.07, 2.04, 0.0], ["Al", 4.05, 6.11, -2.04], ["Al", 6.08, 4.07, -2.04], ["Al", 6.07, 6.08, -4.1], ["Al", 4.04, 6.12, 2.02], ["Al", 6.08, 4.08, 2.03], ["Al", 6.08, 6.13, -0.01], ["Al", 4.05, 10.15, -6.16], ["Al", 6.07, 8.1, -6.15], ["Al", 6.08, 10.13, -8.2], ["Al", 4.07, 10.15, -2.12], ["Al", 6.07, 8.12, -2.06], ["Al", 6.06, 10.15, -4.12], ["Al", 4.06, 10.13, 2.12], ["Al", 6.08, 8.11, 2.03], ["Al", 6.08, 10.13, -0.01], ["Al", 4.04, 10.11, 6.17], ["Al", 6.07, 16.21, -6.13], ["Al", 6.08, 10.13, 4.12], ["Al", 4.05, 14.19, -6.21], ["Al", 6.07, 12.16, -6.15], ["Al", 6.08, 6.09, 4.07], ["Al", 4.08, 14.15, -1.99], ["Al", 6.08, 12.15, -2.05], ["Al", 6.08, 14.17, -4.09], ["Al", 4.05, 14.15, 2.07], ["Al", 6.08, 12.15, 2.05], ["Al", 6.09, 14.12, 0.01], ["Al", 4.04, 2.03, -2.04], ["Al", 6.08, 12.15, 6.16], ["Al", 6.08, 14.17, 4.11], ["Al", 4.07, 18.21, -2.03], ["Al", 6.08, 16.18, -2.03], ["Al", 6.07, 18.21, -4.08], ["Al", 4.05, 6.07, -6.14], ["Al", 6.08, 16.19, 2.06], ["Al", 6.08, 6.06, -8.19], ["Al", 8.11, 10.14, -10.25], ["Al", 10.13, 8.11, -10.24], ["Al", 10.13, 2.04, 0.0], ["Al", 8.1, 6.1, -2.05], ["Al", 10.13, 4.07, -2.05], ["Al", 10.13, 6.07, -4.1], ["Al", 8.11, 6.12, 2.03], ["Al", 10.14, 4.08, 2.04], ["Al", 10.15, 6.13, -0.01], ["Al", 8.1, 10.13, -6.17], ["Al", 10.13, 8.09, -6.17], ["Al", 10.13, 10.14, -8.21], ["Al", 8.09, 10.13, -2.12], ["Al", 10.15, 8.11, -2.11], ["Al", 10.13, 10.13, -4.15], ["Al", 8.1, 10.13, 2.12], ["Al", 10.16, 8.12, 2.1], ["Al", 8.11, 10.13, 6.17], ["Al", 10.15, 16.21, -6.14], ["Al", 10.16, 10.13, 4.12], ["Al", 8.1, 14.18, -6.15], ["Al", 10.13, 12.17, -6.17], ["Al", 10.15, 6.1, 4.09], ["Al", 8.11, 14.15, -2.03], ["Al", 10.15, 12.14, -2.1], ["Al", 10.13, 14.17, -4.1], ["Al", 8.12, 14.15, 2.05], ["Al", 10.17, 12.14, 2.11], ["Al", 10.16, 14.13, 0.01], ["Al", 8.11, 2.03, -2.04], ["Al", 10.15, 12.16, 6.16], ["Al", 10.15, 14.16, 4.11], ["Al", 8.1, 18.22, -2.04], ["Al", 10.13, 16.18, -2.03], ["Al", 10.13, 18.23, -4.07], ["Al", 8.11, 6.06, -6.15], ["Al", 10.14, 16.17, 2.06], ["Al", 10.13, 6.06, -8.19], ["Al", 12.16, 10.14, -10.24], ["Al", 14.19, 8.09, -10.23], ["Al", 14.18, 2.04, 0.02], ["Al", 12.16, 6.11, -2.05], ["Al", 14.18, 4.07, -2.05], ["Al", 14.19, 6.08, -4.12], ["Al", 12.16, 6.13, 2.03], ["Al", 14.18, 4.09, 2.03], ["Al", 14.18, 6.15, -0.01], ["Al", 12.17, 10.14, -6.18], ["Al", 14.19, 8.1, -6.16], ["Al", 14.19, 10.14, -8.21], ["Al", 12.19, 10.13, -2.2], ["Al", 14.19, 8.14, -2.13], ["Al", 14.21, 10.16, -4.15], ["Al", 12.18, 10.13, 2.13], ["Al", 14.18, 8.14, 2.01], ["Al", 12.17, 10.13, 6.25], ["Al", 14.2, 16.22, -6.04], ["Al", 12.17, 14.2, -6.16], ["Al", 14.2, 12.17, -6.15], ["Al", 14.18, 6.11, 4.07], ["Al", 12.16, 14.14, -2.03], ["Al", 14.17, 12.15, -2.11], ["Al", 14.14, 14.18, -4.1], ["Al", 12.16, 14.13, 2.06], ["Al", 14.19, 12.13, 2.03], ["Al", 14.14, 14.11, 0.02], ["Al", 12.16, 2.02, -2.04], ["Al", 14.19, 12.14, 6.25], ["Al", 14.18, 14.16, 4.09], ["Al", 12.16, 18.22, -2.03], ["Al", 14.16, 16.17, -2.04], ["Al", 14.21, 18.2, -4.05], ["Al", 12.16, 6.06, -6.15], ["Al", 14.19, 16.18, 2.05], ["Al", 14.19, 6.04, -8.19], ["P", 1.95, 10.16, 0.17], ["P", 16.14, 14.14, -1.92], ["P", 2.09, 14.19, -4.36], ["P", 10.19, 10.13, 0.13], ["P", 14.18, 10.14, -0.32], ["P", 14.19, 10.13, 4.45], ["Sc", 0.01, 8.09, -12.26], ["Sc", 16.2, 4.05, -4.09], ["Sc", 16.2, 4.08, -0.01], ["Sc", 0.01, 8.09, -8.2], ["Sc", 0.01, 8.12, -4.13], ["Sc", 16.2, 8.29, -0.03], ["Sc", 16.11, 8.2, 4.11], ["Sc", 16.2, 12.17, -8.22], ["Sc", 0.11, 12.37, -4.04], ["Sc", 16.2, 12.06, -0.05], ["Sc", 16.12, 12.07, 4.14], ["Sc", 0.11, 16.0, -3.98], ["Sc", 16.21, 16.11, -0.04], ["Sc", 4.05, 20.25, -4.09], ["Sc", 4.05, 4.05, -4.09], ["Sc", 4.04, 4.08, 0.0], ["Sc", 4.05, 8.1, -8.19], ["Sc", 4.04, 8.12, -4.12], ["Sc", 3.95, 8.22, -0.01], ["Sc", 4.04, 8.11, 4.1], ["Sc", 4.05, 12.17, -8.22], ["Sc", 3.97, 12.24, -4.11], ["Sc", 3.96, 12.05, 0.02], ["Sc", 4.04, 12.15, 4.13], ["Sc", 3.99, 16.11, -4.08], ["Sc", 4.06, 16.18, 0.03], ["Sc", 8.1, 8.1, -12.28], ["Sc", 8.11, 4.04, -4.1], ["Sc", 8.11, 4.08, 0.0], ["Sc", 8.1, 8.1, -8.2], ["Sc", 8.11, 8.11, -4.12], ["Sc", 8.2, 8.21, -0.01], ["Sc", 8.11, 8.11, 4.11], ["Sc", 8.11, 12.17, -8.21], ["Sc", 8.11, 12.16, -4.12], ["Sc", 8.22, 12.04, 0.0], ["Sc", 8.11, 12.15, 4.12], ["Sc", 8.11, 16.2, -4.09], ["Sc", 8.12, 16.18, 0.01], ["Sc", 12.15, 8.11, -12.26], ["Sc", 12.16, 4.05, -4.09], ["Sc", 12.16, 4.08, -0.01], ["Sc", 12.16, 8.1, -8.2], ["Sc", 12.16, 8.1, -4.14], ["Sc", 12.16, 8.27, -0.03], ["Sc", 12.25, 8.19, 4.12], ["Sc", 12.16, 12.17, -8.21], ["Sc", 12.16, 12.16, -4.13], ["Sc", 12.17, 11.99, -0.01], ["Sc", 12.25, 12.07, 4.14], ["Sc", 12.15, 16.19, -4.07], ["Sc", 12.17, 16.17, 0.01]]}, "notes_on_the_results": {"doubts": ["In r²SCAN the cells differ so much that the value is over 15% unsure."]}, "run_times": ["relaxations with the learned potential PET-MAD, and not DFT, 4 runs (208 atoms): 47 to 112 s each on 4 vCPUs (AMD EPYC).", "PBEsol relaxation, in VASP, 5 runs (208 atoms): 578 to 5,108 s each on 32 vCPUs (AMD EPYC, Intel Xeon).", "r²SCAN single point with optical matrix elements, in VASP, 6 runs (208 atoms): 1,644 to 2,931 s each on 32 vCPUs (AMD EPYC, Intel Xeon).", "PBEsol single point with optical matrix elements, in VASP, 6 runs (208 atoms): 941 to 3,908 s each on 32 vCPUs (AMD EPYC, Intel Xeon).", "LDA single point with optical matrix elements, in VASP, 6 runs (208 atoms): 1,323 to 4,445 s each on 32 vCPUs (AMD EPYC, Intel Xeon)."]}